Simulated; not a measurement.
{"material": "Tl(0001) on LiF(001) (rock salt structure)", "family": "metal films on oxides and halides", "design": {"metal": "Tl(0001)", "substrate": "LiF(001)"}, "interface": "Tl(0001) on LiF(001) (rock salt structure)", "metal_structure": "hcp", "model": "A clean film on a clean face, at 0 K. It is strained to a common cell with at least six of its atoms to a layer, and never to a smaller one or a multiple of that, even where the two lattices match, so it usually meets the face at many different sites. The work of adhesion is the work to part them, or twice the metal's surface energy if that is less. The contact angle follows from it by the Young–Dupré equation.", "method": "r²SCAN+rVV10 with PAW, in the DFT code. The learned potential PET-MAD searched for the face's reconstruction and the film's placing, and DFT relaxed the lowest that it found, with the ceramic's lower half held and the film's outer layers rigid. There is no dipole correction. The metal's surface energy is for the film's own strain, by r²SCAN+rVV10, with its own PAW datasets and a smooth cutoff centred on 300 eV. The crystal was strained in the plane as the film is, and its planes' spacing was relaxed. A slab of eight such planes, with one cell in the plane and so no room to reconstruct, was relaxed along its normal, and counted from that crystal. Left free, its planes had moved sideways by under 0.5 Å. With no strain that method gives 0.46 J/m², against 0.47 at 450 eV in the DFT code. Each material's crystal and the ceramic's surface energy were calculated once beforehand, and aren't among this design's timed runs. The crystals are from the DFT code, and a surface energy whose method isn't given above is from the DFT code.", "check_against_measurements": {"summary": "The work of adhesion was compared with published wetting, mostly read at second hand (Harding 1970, Ogino 1973, Li 1992, Gladkikh 2015, and others). Nearly all is of liquid drops, whose works were divided by 0.78, the median ratio of the liquids' measured tensions to the calculated surface energies. On 46 pairs, changes were 0.73 J/m² off, against 0.84 for predicting none, but changes of substrate alone were no better than predicting none, and Fe, Co and Ni on silica came out about 1 J/m² too low. So the least change is supported only for a change of metal. A single contact angle, fitted to all pairs, does better, at 0.60. Pairs that reacted in the laboratory were left out, though some are allowed here, such as Ti on MgO. The angle was not scored, and the height and the barrier are unchecked. Three pairs that were found later, on Y₂O₃ and BaTiO₃, were missed by 0.4 to 0.6 J/m², and leave those figures nearly as they are. Only 16 of the listed crystals were compared, so the rest are unchecked, as are films of Sb, Bi and compounds.", "properties": {"work of adhesion": {"bar": "missed, with an error in a change of 0.73 J/m² where at most 0.45 was allowed, and 73% of signs right where 80% were needed", "least_change_taken_as_resolved": "0.8 J/m²"}}, "failed": {"a work of adhesion's change between two substrates": "an error in a change of 0.68 J/m², against a bar of 0.45 and 0.60 for predicting no change"}}, "caution": "Some of these results are doubtful; see the notes after them.", "work_of_adhesion_J_per_m2": 0.29, "work_to_part_J_per_m2": 0.29, "work_to_part_before_sides_relax_J_per_m2": 0.29, "work_to_part_by_PET_MAD_J_per_m2": 0.25, "given_back_as_sides_relax_J_per_m2": {"film": 0.0, "ceramic": 0.0}, "contact_angle_degrees": 113, "metal_surface_energy_J_per_m2": 0.47, "ceramic_surface_energy_mean_of_both_faces_J_per_m2": 0.54, "first_layer_above_highest_ceramic_atom_angstrom": 3.18, "first_layer_to_nearest_ceramic_atom": {"Tl–F": {"least_angstrom": 3.17, "mean_angstrom": 3.38, "film_atoms": 12, "film_atoms_near_the_least": 9, "near_means_within_angstrom": 0.35}, "Tl–Li": {"least_angstrom": 3.35, "mean_angstrom": 3.45, "film_atoms": 12, "film_atoms_near_the_least": 12, "near_means_within_angstrom": 0.35}}, "in_the_top_angstrom_of_a_cell_of_the_bare_face": "1 F and 1 Li", "area_angstrom2": 118.4, "film_principal_strains": [-0.0138, -0.051], "angle_as_laid_between_film_shortest_in_plane_bond_and_face_shortest_repeat_degrees": 15.9, "k_mesh": [3, 3, 1], "electron_barrier_with_HSE06_edges_eV": 5.63, "ceramic_HSE06_gap_on_its_mesh_eV": 11.78, "barrier_range_over_the_middle_atoms_eV": 0.02, "barrier_definition": "The bulk's HSE06 conduction edge, lined up on the electrostatic potential at the slab's middle atoms, less the slab's r²SCAN+rVV10 Fermi level. The range is the span of those atoms' line-ups. That span is between single sites of a thin, relaxed slab, and isn't the mean's error. In 173 test designs the innermost atoms alone moved the mean by at most about 0.25 eV.", "structure_relaxed_by_PET_MAD": {"cell_angstrom": [[2.81, 11.238, 0.0], [-11.238, -2.81, 0.0], [0.0, 0.0, 30.788]], "elements": ["F", "F", "F", "F", "F", "F", "F", "F", "F", "F", "F", "F", "F", "F", "F", "Li", "Li", "Li", "Li", "Li", "Li", "Li", "Li", "Li", "Li", "Li", "Li", "Li", "Li", "Li", "F", "F", "F", "F", "F", "F", "F", "F", "F", "F", "F", "F", "F", "F", "F", "Li", "Li", "Li", "Li", "Li", "Li", "Li", "Li", "Li", "Li", "Li", "Li", "Li", "Li", "Li", "F", "F", "F", "F", "F", "F", "F", "F", "F", "F", "F", "F", "F", "F", "F", "Li", "Li", "Li", "Li", "Li", "Li", "Li", "Li", "Li", "Li", "Li", "Li", "Li", "Li", "Li", "F", "F", "F", "F", "F", "F", "F", "F", "F", "F", "F", "F", "F", "F", "F", "Li", "Li", "Li", "Li", "Li", "Li", "Li", "Li", "Li", "Li", "Li", "Li", "Li", "Li", "Li", "F", "F", "F", "F", "F", "F", "F", "F", "F", "F", "F", "F", "F", "F", "F", "Li", "Li", "Li", "Li", "Li", "Li", "Li", "Li", "Li", "Li", "Li", "Li", "Li", "Li", "Li", "Tl", "Tl", "Tl", "Tl", "Tl", "Tl", "Tl", "Tl", "Tl", "Tl", "Tl", "Tl", "Tl", "Tl", "Tl", "Tl", "Tl", "Tl", "Tl", "Tl", "Tl", "Tl", "Tl", "Tl", "Tl", "Tl", "Tl", "Tl", "Tl", "Tl", "Tl", "Tl", "Tl", "Tl", "Tl", "Tl", "Tl", "Tl", "Tl", "Tl", "Tl", "Tl", "Tl", "Tl", "Tl", "Tl", "Tl", "Tl"], "positions_angstrom": [[-7.024, 1.407, 5.5], [-7.024, 4.216, 5.5], [-7.024, 7.026, 5.5], [-4.215, 1.407, 5.5], [-4.215, 4.216, 5.5], [-4.215, 7.026, 5.5], [-7.024, -1.403, 5.5], [-1.405, 1.407, 5.5], [-1.405, 4.216, 5.5], [-1.405, 7.026, 5.5], [-1.405, 9.835, 5.5], [-9.834, -1.403, 5.5], [-9.834, 1.407, 5.5], [1.404, 7.026, 5.5], [1.404, 9.835, 5.5], [-8.428, 0.003, 5.559], [-8.428, 2.812, 5.559], [-8.428, 5.622, 5.559], [-5.619, 0.003, 5.559], [-5.619, 2.812, 5.559], [-5.619, 5.622, 5.559], [-5.619, 8.431, 5.559], [-2.809, 0.003, 5.559], [-2.809, 2.812, 5.559], [-2.809, 5.622, 5.559], [-2.809, 8.431, 5.559], [0.0, 0.003, 5.559], [0.0, 2.812, 5.559], [0.0, 5.622, 5.559], [0.0, 8.431, 5.559], [-8.428, 0.002, 7.512], [-8.428, 2.812, 7.512], [-8.428, 5.621, 7.512], [-5.619, 0.002, 7.512], [-5.619, 2.812, 7.512], [-5.619, 5.621, 7.512], [-5.619, 8.43, 7.512], [-2.809, 0.002, 7.512], [-2.809, 2.812, 7.512], [-2.809, 5.621, 7.512], [-2.809, 8.43, 7.512], [0.0, 0.002, 7.512], [0.0, 2.812, 7.512], [0.0, 5.621, 7.512], [0.0, 8.43, 7.512], [-7.023, 1.407, 7.5], [-7.023, 4.216, 7.5], [-7.023, 7.026, 7.5], [-4.214, 1.407, 7.5], [-4.214, 4.216, 7.5], [-4.214, 7.026, 7.5], [-7.023, -1.403, 7.5], [-1.404, 1.407, 7.5], [-1.404, 4.216, 7.5], [-1.404, 7.026, 7.5], [-1.404, 9.835, 7.5], [-9.833, -1.403, 7.5], [-9.833, 1.407, 7.5], [1.405, 7.026, 7.5], [1.405, 9.835, 7.5], [-7.024, 1.405, 9.497], [-7.024, 4.214, 9.497], [-7.024, 7.024, 9.497], [-4.214, 1.405, 9.497], [-4.214, 4.214, 9.497], [-4.214, 7.024, 9.497], [-7.024, -1.405, 9.497], [-1.405, 1.405, 9.497], [-1.405, 4.214, 9.497], [-1.405, 7.024, 9.497], [-1.405, 9.833, 9.497], [-9.833, -1.405, 9.497], [-9.833, 1.405, 9.497], [1.405, 7.024, 9.497], [1.405, 9.833, 9.497], [-8.428, -0.0, 9.497], [-8.428, 2.81, 9.497], [-8.428, 5.619, 9.497], [-5.619, 0.0, 9.497], [-5.619, 2.81, 9.497], [-5.619, 5.619, 9.497], [-5.619, 8.428, 9.497], [-2.81, 0.0, 9.497], [-2.81, 2.81, 9.497], [-2.81, 5.619, 9.497], [-2.81, 8.428, 9.497], [0.0, 0.0, 9.497], [0.0, 2.81, 9.497], [0.0, 5.619, 9.497], [-0.0, 8.428, 9.497], [-8.436, -0.003, 11.526], [-8.432, 2.806, 11.524], [-8.428, 5.62, 11.525], [-5.62, 0.002, 11.526], [-5.62, 2.812, 11.523], [-5.614, 5.624, 11.524], [-5.619, 8.43, 11.528], [-2.809, 0.002, 11.53], [-2.81, 2.813, 11.526], [-2.805, 5.628, 11.526], [-2.804, 8.435, 11.529], [2.806, 11.238, 11.53], [-0.005, 2.805, 11.529], [-0.0, 5.621, 11.528], [0.002, 8.434, 11.53], [-7.029, 1.405, 11.464], [-7.024, 4.216, 11.463], [-7.022, 7.023, 11.466], [-4.22, 1.412, 11.465], [-4.214, 4.22, 11.464], [-4.213, 7.031, 11.464], [-7.027, -1.401, 11.465], [-1.412, 1.408, 11.462], [-1.408, 4.218, 11.465], [-1.401, 7.029, 11.464], [-1.407, 9.841, 11.462], [-9.838, -1.408, 11.464], [-9.84, 1.404, 11.464], [1.406, 7.023, 11.466], [1.406, 9.833, 11.462], [-7.04, 1.402, 13.576], [-7.019, 4.212, 13.57], [-7.019, 7.017, 13.578], [-4.226, 1.42, 13.577], [-4.209, 4.234, 13.576], [-4.2, 7.044, 13.586], [-7.028, -1.396, 13.58], [-1.421, 1.408, 13.595], [-1.41, 4.222, 13.581], [-1.388, 7.04, 13.594], [-1.404, 9.853, 13.595], [-9.846, -1.419, 13.593], [-9.85, 1.394, 13.586], [1.414, 7.022, 13.578], [1.409, 9.832, 13.594], [-8.447, -0.007, 13.441], [-8.429, 2.795, 13.44], [-8.409, 5.604, 13.441], [-5.636, 0.024, 13.442], [-5.633, 2.825, 13.442], [-5.601, 5.622, 13.44], [-5.615, 8.426, 13.446], [-2.818, 0.013, 13.441], [-2.83, 2.83, 13.442], [-2.8, 5.642, 13.442], [-2.801, 8.45, 13.444], [2.806, 11.23, 13.443], [-0.018, 2.805, 13.444], [0.006, 5.619, 13.446], [0.012, 8.436, 13.443], [-6.267, 5.766, 16.738], [-4.748, 11.395, 16.719], [-7.114, 9.088, 16.669], [-9.522, 6.716, 16.641], [-11.89, 4.307, 16.669], [-5.758, 14.703, 16.736], [-8.027, 12.339, 16.693], [-10.36, 9.949, 16.657], [-1.521, 10.361, 16.656], [-3.906, 8.032, 16.696], [-0.145, 15.99, 16.723], [-2.42, 13.667, 16.764], [-4.189, 6.014, 19.673], [-2.774, 11.625, 19.676], [-5.123, 9.292, 19.664], [-7.477, 6.963, 19.669], [-9.816, 4.623, 19.669], [-3.72, 14.913, 19.674], [-6.057, 12.573, 19.672], [-8.398, 10.233, 19.665], [-10.746, 7.894, 19.655], [-1.847, 8.355, 19.665], [-9.334, 13.509, 19.666], [-0.428, 13.97, 19.678], [-6.157, 5.687, 22.529], [-4.752, 11.306, 22.529], [-7.094, 8.965, 22.529], [-9.435, 6.624, 22.529], [-11.776, 4.283, 22.529], [-5.689, 14.584, 22.529], [-8.03, 12.243, 22.529], [-10.372, 9.902, 22.529], [-1.475, 10.37, 22.529], [-3.816, 8.029, 22.529], [-0.07, 15.989, 22.529], [-2.411, 13.648, 22.529], [-4.284, 6.156, 25.288], [-2.88, 11.775, 25.288], [-5.221, 9.433, 25.288], [-7.562, 7.092, 25.288], [-9.903, 4.751, 25.288], [-3.816, 15.052, 25.288], [-6.157, 12.711, 25.288], [-8.498, 10.37, 25.288], [-10.84, 8.029, 25.288], [-1.943, 8.497, 25.288], [-9.435, 13.648, 25.288], [-0.538, 14.116, 25.288]]}, "structure_relaxed_by_DFT": {"cell_angstrom": [[2.81, 11.238, 0.0], [-11.238, -2.81, 0.0], [0.0, 0.0, 30.788]], "elements": ["F", "F", "F", "F", "F", "F", "F", "F", "F", "F", "F", "F", "F", "F", "F", "Li", "Li", "Li", "Li", "Li", "Li", "Li", "Li", "Li", "Li", "Li", "Li", "Li", "Li", "Li", "F", "F", "F", "F", "F", "F", "F", "F", "F", "F", "F", "F", "F", "F", "F", "Li", "Li", "Li", "Li", "Li", "Li", "Li", "Li", "Li", "Li", "Li", "Li", "Li", "Li", "Li", "F", "F", "F", "F", "F", "F", "F", "F", "F", "F", "F", "F", "F", "F", "F", "Li", "Li", "Li", "Li", "Li", "Li", "Li", "Li", "Li", "Li", "Li", "Li", "Li", "Li", "Li", "F", "F", "F", "F", "F", "F", "F", "F", "F", "F", "F", "F", "F", "F", "F", "Li", "Li", "Li", "Li", "Li", "Li", "Li", "Li", "Li", "Li", "Li", "Li", "Li", "Li", "Li", "F", "F", "F", "F", "F", "F", "F", "F", "F", "F", "F", "F", "F", "F", "F", "Li", "Li", "Li", "Li", "Li", "Li", "Li", "Li", "Li", "Li", "Li", "Li", "Li", "Li", "Li", "Tl", "Tl", "Tl", "Tl", "Tl", "Tl", "Tl", "Tl", "Tl", "Tl", "Tl", "Tl", "Tl", "Tl", "Tl", "Tl", "Tl", "Tl", "Tl", "Tl", "Tl", "Tl", "Tl", "Tl", "Tl", "Tl", "Tl", "Tl", "Tl", "Tl", "Tl", "Tl", "Tl", "Tl", "Tl", "Tl", "Tl", "Tl", "Tl", "Tl", "Tl", "Tl", "Tl", "Tl", "Tl", "Tl", "Tl", "Tl"], "positions_angstrom": [[-7.024, 1.407, 5.5], [-7.024, 4.216, 5.5], [-7.024, 7.026, 5.5], [-4.215, 1.407, 5.5], [-4.215, 4.216, 5.5], [-4.215, 7.026, 5.5], [-7.024, -1.403, 5.5], [-1.405, 1.407, 5.5], [-1.405, 4.216, 5.5], [-1.405, 7.026, 5.5], [-1.405, 9.835, 5.5], [-9.834, -1.403, 5.5], [-9.834, 1.407, 5.5], [1.404, 7.026, 5.5], [1.404, 9.835, 5.5], [-8.428, 0.003, 5.559], [-8.428, 2.812, 5.559], [-8.428, 5.622, 5.559], [-5.619, 0.003, 5.559], [-5.619, 2.812, 5.559], [-5.619, 5.622, 5.559], [-5.619, 8.431, 5.559], [-2.809, 0.003, 5.559], [-2.809, 2.812, 5.559], [-2.809, 5.622, 5.559], [-2.809, 8.431, 5.559], [0.0, 0.003, 5.559], [0.0, 2.812, 5.559], [0.0, 5.622, 5.559], [0.0, 8.431, 5.559], [-8.428, 0.002, 7.512], [-8.428, 2.812, 7.512], [-8.428, 5.621, 7.512], [-5.619, 0.002, 7.512], [-5.619, 2.812, 7.512], [-5.619, 5.621, 7.512], [-5.619, 8.43, 7.512], [-2.809, 0.002, 7.512], [-2.809, 2.812, 7.512], [-2.809, 5.621, 7.512], [-2.809, 8.43, 7.512], [0.0, 0.002, 7.512], [0.0, 2.812, 7.512], [0.0, 5.621, 7.512], [0.0, 8.43, 7.512], [-7.023, 1.407, 7.5], [-7.023, 4.216, 7.5], [-7.023, 7.026, 7.5], [-4.214, 1.407, 7.5], [-4.214, 4.216, 7.5], [-4.214, 7.026, 7.5], [-7.023, -1.403, 7.5], [-1.404, 1.407, 7.5], [-1.404, 4.216, 7.5], [-1.404, 7.026, 7.5], [-1.404, 9.835, 7.5], [-9.833, -1.403, 7.5], [-9.833, 1.407, 7.5], [1.405, 7.026, 7.5], [1.405, 9.835, 7.5], [-7.024, 1.405, 9.497], [-7.024, 4.214, 9.497], [-7.024, 7.024, 9.497], [-4.214, 1.405, 9.497], [-4.214, 4.214, 9.497], [-4.214, 7.024, 9.497], [-7.024, -1.405, 9.497], [-1.405, 1.405, 9.497], [-1.405, 4.214, 9.497], [-1.405, 7.024, 9.497], [-1.405, 9.833, 9.497], [-9.833, -1.405, 9.497], [-9.833, 1.405, 9.497], [1.405, 7.024, 9.497], [1.405, 9.833, 9.497], [-8.428, 0.0, 9.497], [-8.428, 2.81, 9.497], [-8.428, 5.619, 9.497], [-5.619, 0.0, 9.497], [-5.619, 2.81, 9.497], [-5.619, 5.619, 9.497], [-5.619, 8.428, 9.497], [-2.81, 0.0, 9.497], [-2.81, 2.81, 9.497], [-2.81, 5.619, 9.497], [-2.81, 8.428, 9.497], [0.0, 0.0, 9.497], [0.0, 2.81, 9.497], [0.0, 5.619, 9.497], [0.0, 8.428, 9.497], [-8.432, -0.002, 11.483], [-8.429, 2.808, 11.482], [-8.428, 5.619, 11.485], [-5.619, 0.0, 11.484], [-5.619, 2.81, 11.481], [-5.617, 5.62, 11.482], [-5.619, 8.428, 11.484], [-2.809, -0.0, 11.486], [-2.81, 2.81, 11.484], [-2.807, 5.622, 11.483], [-2.807, 8.431, 11.484], [2.807, 11.237, 11.486], [-0.002, 2.807, 11.484], [0.0, 5.619, 11.484], [0.001, 8.431, 11.486], [-7.025, 1.404, 11.488], [-7.024, 4.214, 11.488], [-7.023, 7.022, 11.492], [-4.216, 1.406, 11.49], [-4.213, 4.216, 11.488], [-4.213, 7.026, 11.489], [-7.024, -1.404, 11.491], [-1.407, 1.405, 11.489], [-1.405, 4.215, 11.491], [-1.402, 7.025, 11.489], [-1.405, 9.836, 11.489], [-9.834, -1.408, 11.489], [-9.836, 1.404, 11.488], [1.406, 7.023, 11.492], [1.406, 9.832, 11.489], [-7.028, 1.403, 13.485], [-7.021, 4.212, 13.484], [-7.021, 7.021, 13.49], [-4.218, 1.409, 13.491], [-4.212, 4.219, 13.485], [-4.209, 7.028, 13.488], [-7.026, -1.404, 13.49], [-1.41, 1.404, 13.495], [-1.406, 4.216, 13.489], [-1.399, 7.029, 13.493], [-1.404, 9.838, 13.495], [-9.838, -1.411, 13.494], [-9.838, 1.399, 13.488], [1.408, 7.021, 13.49], [1.406, 9.832, 13.499], [-8.437, -0.003, 13.434], [-8.426, 2.8, 13.433], [-8.416, 5.606, 13.443], [-5.629, 0.01, 13.441], [-5.625, 2.816, 13.431], [-5.61, 5.617, 13.433], [-5.615, 8.424, 13.441], [-2.815, 0.006, 13.44], [-2.819, 2.819, 13.441], [-2.806, 5.628, 13.434], [-2.805, 8.436, 13.436], [2.809, 11.231, 13.439], [-0.007, 2.805, 13.436], [0.005, 5.615, 13.441], [0.007, 8.429, 13.439], [-6.231, 5.725, 16.731], [-4.769, 11.344, 16.704], [-7.128, 9.023, 16.65], [-9.498, 6.676, 16.635], [-11.845, 4.306, 16.65], [-5.738, 14.647, 16.732], [-8.045, 12.3, 16.679], [-10.384, 9.931, 16.649], [-1.514, 10.371, 16.644], [-3.884, 8.032, 16.677], [-0.12, 15.994, 16.702], [-2.438, 13.663, 16.734], [-4.233, 6.098, 19.554], [-2.825, 11.706, 19.552], [-5.176, 9.369, 19.544], [-7.526, 7.042, 19.548], [-9.862, 4.706, 19.548], [-3.766, 14.994, 19.567], [-6.108, 12.652, 19.555], [-8.449, 10.313, 19.537], [-10.794, 7.974, 19.532], [-1.894, 8.439, 19.535], [-9.38, 13.595, 19.543], [-0.478, 14.054, 19.552], [-6.14, 5.658, 22.253], [-4.735, 11.277, 22.253], [-7.076, 8.936, 22.253], [-9.417, 6.595, 22.253], [-11.758, 4.253, 22.253], [-5.671, 14.555, 22.253], [-8.012, 12.214, 22.253], [-10.354, 9.872, 22.253], [-1.457, 10.341, 22.253], [-3.798, 7.999, 22.253], [-0.052, 15.96, 22.253], [-2.394, 13.618, 22.253], [-4.266, 6.126, 25.011], [-2.862, 11.745, 25.011], [-5.203, 9.404, 25.011], [-7.544, 7.063, 25.011], [-9.886, 4.722, 25.011], [-3.798, 15.023, 25.011], [-6.14, 12.682, 25.011], [-8.481, 10.341, 25.011], [-10.822, 7.999, 25.011], [-1.925, 8.468, 25.011], [-9.417, 13.618, 25.011], [-0.52, 14.087, 25.011]]}, "notes_on_the_results": {"warnings": ["To fit the cell, the film's area is reduced by over 5%. The metal's surface energy is that strained film's. The comparison with measurements used unstrained ones, so it doesn't test this one.", "The work to part, the contact angle and any cap on the work of adhesion are the strained film's too. A thick film or a drop would shed the strain, and its values would need a less strained cell."]}, "run_times": ["search of a film's placings with PET-MAD (198 atoms): 81 s on 16 vCPUs (AMD EPYC).", "r²SCAN+rVV10 relaxation of a slab, 5 runs (48 to 198 atoms): 54 to 594 s each on 16 vCPUs (AMD EPYC).", "r²SCAN+rVV10 relaxation of a joined cell (198 atoms): 271 s on 32 vCPUs (AMD EPYC).", "r²SCAN+rVV10 relaxation of a bare slab, 2 runs (150 atoms): 93 to 190 s each on 16 vCPUs (AMD EPYC).", "r²SCAN+rVV10 relaxation of a bare film in the DFT code, 2 runs (48 atoms): 142 to 265 s each on 16 vCPUs (AMD EPYC, Intel Xeon).", "r²SCAN+rVV10 single point of a crystal (2 atoms): 6 s on 16 vCPUs (Intel Xeon).", "HSE06 single point of a crystal (2 atoms): 11 s on 16 vCPUs (Intel Xeon).", "r²SCAN+rVV10 single point of a joined cell (198 atoms): 56 s on 32 vCPUs (AMD EPYC).", "r²SCAN+rVV10 relaxation of a metal's crystal and slab, 4 runs (2 atoms): 9 to 23 s each on 16 vCPUs (AMD EPYC, Intel Xeon)."]}